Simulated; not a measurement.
{"formula": "YBiO2Br2", "space_group": "P4mm", "property": "electric field gradients and quadrupole couplings", "method": {"name": "r²SCAN+rVV10", "program": "dft", "known_error": "In our tests on 74 crystals, 83 quadrupole couplings of various elements lay typically 10% from the measured ones, and within 25% four times in five, though small ones can be far off."}, "notes": ["The gradients are for atoms at rest. Vzz is the tensor's principal value of largest size. A coupling is the size of eQVzz/h, for the isotope's tabulated quadrupole moment Q (Stone, IAEA, INDC(NDS)-0833, 2021, and for Bi arXiv:2503.19488). A site's number counts its element's sites in the structure's order. The gradients are calculated with harder PAW data than usual, which can change the gradients at elements other than Bi by about a tenth.", "Spin–orbit coupling is left out, which can move the gradients at and beside Bi. In our tests it moved some heavy elements' by next to nothing, and Bi's in Bi₂Se₃ by over half.", "The remaining notes are on the crystal's structure and ground state.", "Without spin–orbit coupling, a wide gap in r²SCAN+rVV10 of an oxide of Bi is typically within about 10% of the measured edge of absorption.", "With spin–orbit coupling a gap in r²SCAN+rVV10 is usually too narrow, so it needn't be nearer the real one than the gap without."], "caution": "The crystal's structure or ground state is in some doubt; see the notes after the results.", "structure": {"cell": {"a": 3.877, "c": 8.125}, "sites": [["Y", "1a", 0, 0, 0], ["Bi", "1b", 0.5, 0.5, 0.2921], ["O", "2c", 0.5, 0, 0.1398], ["Br", "1a", 0, 0, 0.4929], ["Br", "1b", 0.5, 0.5, 0.81]], "relaxed_in": "r²SCAN+rVV10", "starting_structure": "a calculated one from the Open Quantum Materials Database"}, "values": {"sites": {"Y": {"Vzz_1e21_V_per_m2": 7.17, "asymmetry": 0.0}, "Bi": {"Vzz_1e21_V_per_m2": -12.5, "asymmetry": 0.0, "Vzz_axis": "along c", "isotope": "209Bi", "quadrupole_coupling_size_MHz": 128, "highest_NQR_line_MHz": 21.3}, "O": {"Vzz_1e21_V_per_m2": -3.78, "asymmetry": 0.76, "isotope": "17O", "quadrupole_coupling_size_MHz": 2.34, "highest_NQR_line_MHz": 0.644}, "Br1": {"Vzz_1e21_V_per_m2": -1.73, "asymmetry": 0.0, "isotope": "79Br", "quadrupole_coupling_size_MHz": 12.9, "highest_NQR_line_MHz": 6.46}, "Br2": {"Vzz_1e21_V_per_m2": -9.97, "asymmetry": 0.0, "isotope": "79Br", "quadrupole_coupling_size_MHz": 74.4, "highest_NQR_line_MHz": 37.2}}}, "ground_state": {"method": "r²SCAN+rVV10", "program": "dft", "energy_above_hull_meV_per_atom": 18, "magnetic_order": "none"}, "notes_on_the_results": {"notes": ["By Löwdin's projections, Bi's p orbital along the axis of Vzz holds 0.60 electrons, and the two across it 0.56 each on average. These counts move charge from anions to cations, so they compare only between sites with like neighbours, and to about 0.03 electron. In our tests an imbalance of under 0.2 electron followed the gradient poorly.", "The remaining notes are on the crystal's structure and ground state.", "The crystal lies 18 meV per atom above another structure of this formula, one from our own calculations in space group P2_1/m."]}, "run_times": {"this_property": ["r²SCAN+rVV10 single point with electric field gradients (6 atoms, 294 k-points, 800 eV cutoff): 37 s on 4 vCPUs (Intel Xeon).", "r²SCAN+rVV10 single point (6 atoms, 294 k-points): 18 s on 4 vCPUs (Intel Xeon).", "Together these used 3.7 vCPU-minutes."]}}